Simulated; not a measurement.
{"formula": "Cr5Sb4", "space_group": "I4/m", "property": "relaxed structure and formation energy", "method": {"name": "r²SCAN", "program": "dft", "known_error": "On magnetic metals in our tests, it missed measured formation enthalpies by 0.08 eV per atom and volumes by 2% on average. Its competing phases and elements may have used any of our builds. Put on one zero, their energies agreed within 0.13 meV per atom in nine of ten, but about one magnetic run in fifty ended in another state."}, "notes": ["The values with spin–orbit coupling rest on a further run, with no atom moved and the spins started along c. All the others leave it out.", "The hull is built from a list of measured and predicted phases of these elements, in the same method. Most of those were relaxed by a learned potential and then loosely by DFT, which in a few left the potential's cell as it was.", "In our tests the cohesive energies of 22 transition metals missed by 0.4 eV per atom on average, and a compound carries its elements' errors in proportion.", "The states at the Fermi level are averaged over about 0.1 eV.", "A label such as Cr1 counts that element's sites, in the structure's order.", "Our list of phases has no other structure of this formula, so none was compared.", "r²SCAN puts the magnetic metals Cr, Fe and Co too low in energy beside many of their compounds, so one that has been made can seem unstable, most of all where that element is among its competing phases. In our tests, the formation energies of CoSb, Co₂P, Zr₂Co, HfCo₂, FeGe, FeSi and Cr₃Si lay about 0.1 to 0.2 eV per atom above measured ones, but those of Pt's alloys with Cr or Fe (CrPt₃, FePt, FePt₃ and Fe₃Pt) lay about as far below.", "r²SCAN can give a metal moments that are too large, or that the real one lacks, and can choose the wrong order.", "r²SCAN's large moments on Cr made several metals' volumes over 5% too large in our tests."], "values": {"formation_energy_eV_per_atom": -0.007, "energy_above_hull_meV_per_atom": 124, "cohesive_energy_eV_per_atom": 3.08, "band_gap_eV": 0.0, "states_at_fermi_level_per_eV_per_atom": 0.5, "unenhanced_sommerfeld_coefficient_mJ_per_K2_per_mol_of_atoms": 1.18, "density_g_per_cm3": 6.61, "volume_Å3_per_atom": 20.84, "magnetic_order": "antiferromagnetic", "kind_of_order_is_decided_in_this_method": true, "net_moment_μB_per_formula_unit": 0.0, "formation_energy_with_spin_orbit_eV_per_atom": -0.008, "band_gap_with_spin_orbit_eV": 0.0, "states_at_fermi_level_with_spin_orbit_per_eV_per_atom": 0.49, "dimensions_of_bonding": 3, "is_polar": false, "nearest_neighbours_Å": {"Cr–Sb": 2.74}, "neighbours": {"Cr1": "4 Sb at 2.83 Å and 8 Cr at 2.84 Å [cuboctahedron]", "Cr2": "5 Sb (3 at 2.74 and 2 at 2.80 Å) and 4 Cr (2 at 2.84 and 2 at 2.97 Å)", "Sb": "6 Cr (3 at 2.74, 2 at 2.80 and 1 at 2.83 Å)"}, "shortest_distances_of_other_pairs_Å": {"Sb–Sb": 3.76}, "lowest_mixture_of_other_formulas": [{"formula": "CrSb", "space_group": "P6_3/mmc", "share_of_atoms": 0.889, "formation_energy_eV_per_atom": -0.147, "structure_is_from": "the Materials Project"}, {"formula": "Cr", "share_of_atoms": 0.111}], "energy_above_that_mixture_meV_per_atom": 124}, "structure": {"cell": {"a": 9.907, "c": 3.821}, "sites": [["Cr", "2a", 0, 0, 0], ["Cr", "8h", 0.3175, 0.3916, 0], ["Sb", "8h", 0.0651, 0.278, 0]], "relaxed_in": "r²SCAN", "before_relaxation": {"source": "a guess, made by putting other elements into another crystal's structure, and relaxing or resizing it with learned potentials", "space_group": "I4/m", "cell": {"a": 10.051, "c": 3.894}, "sites": [["Cr", "2a", 0, 0, 0], ["Cr", "8h", 0.3154, 0.4127, 0], ["Sb", "8h", 0.0838, 0.2718, 0]]}}, "notes_on_the_results": {"notes": ["DFT reaches this structure both by itself and after a learned potential has taken the relaxation's first steps. No distortion of lower symmetry was looked for, except any that an order of spins or orbitals brings, so the crystal may be unstable against one.", "The formation energy is relative to antiferromagnetic bcc Cr and rhombohedral Sb."]}, "run_times": {"relaxation_and_ground_state": ["The learned potential PET-OMat, first guess at the structure, which DFT may not use (9 atoms): 10 s on 4 vCPUs (AMD EPYC).", "r²SCAN single point (9 atoms, 48 k-points, spin-polarised): 39 s on 4 vCPUs (Intel Xeon).", "r²SCAN relaxation, 15 runs (spin-polarised): from 11 s (9 atoms, 81 k-points, 4 steps) to 73 s (18 atoms, 108 k-points, 9 steps) on 16 vCPUs (Intel Xeon), summing to 8.2 min.", "r²SCAN single point, 21 runs (9 atoms, spin-polarised): from 9 s (48 k-points) to 52 s (160 k-points, light settings) on 4 vCPUs (Intel Xeon), summing to 8.7 min.", "r²SCAN single point, 25 runs (spin-polarised): from 8 s (9 atoms, 180 k-points, light settings) to 44 s (9 atoms, 540 k-points) on 16 vCPUs (Intel Xeon), summing to 8.3 min.", "r²SCAN single point with band energies (18 atoms, 324 k-points, bands at 104 k-points, spin-polarised): 93 s on 16 vCPUs (Intel Xeon).", "r²SCAN single point with density of states (18 atoms, 72 k-points, 576-point k-mesh for the density of states, spin-polarised): 38 s on 16 vCPUs (Intel Xeon).", "r²SCAN+SOC single point with density of states (18 atoms, 72 k-points, 576-point k-mesh for the density of states): 3.2 min on 16 vCPUs (Intel Xeon).", "Together these used 6.5 vCPU-hours."]}}